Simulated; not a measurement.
{"material": "TaAl₃ on Si(001)", "family": "metallic compounds on silicon and germanium", "design": {"semiconductor": "Si", "face": "(001)", "contact": "TaAl3"}, "name": "TaAl₃ on Si(001)", "semiconductor": "Si", "semiconductor_face": "(001)", "contact": "TaAl3", "contact_structure": "relaxed from COD 4312726", "contact_space_group": "I4/mmm", "spin": "none, so any magnetic order is left out", "terminating_element": null, "segregated_element": null, "method": "Periodic cells of alternating semiconductor and contact, each with two interfaces and its own orientation of the contact, which takes the strain. The learned potential PET-MAD chose each cell's endings and arrangement. Our DFT code then relaxed all but the semiconductor's middle in r²SCAN (PAW, 480 eV). A barrier joins r²SCAN's Fermi level to the bulk's HSE06 band edges through the electrostatic potential in that middle, with spin–orbit coupling in the valence edge. It and the interface energy are means of the cell's two interfaces. The interface energy is against the bulk semiconductor and the strained contact, whose strain energy is the learned potential's, at the chemical potentials given, which are in the middle of any range that is left free, and against the pure element for any added atoms. That with no reservoir has each cell at the potentials that favour it least, of those that the two crystals allow. A relaxation has settled once its forces are under 0.12 eV/Å and the next step promises under 0.03 eV, or once they are under 0.35 eV/Å and two steps have gained under 0.03 eV.", "check_against_measurements": {"summary": "This method failed its comparison with measurements on such contacts. Against published barriers of 12 compound contacts on Si and Ge, half of them sputtered nitrides and most with one reading, it was 0.30 eV off (root mean square). The difference between two contacts was 0.36 eV off, which is worse than the 0.26 eV of predicting none, and had the right sign in only 7 of 18 pairs that differ by 0.2 eV or more. Three of the nitrides, including the worst miss, had an amorphous layer at the interface, which the calculation lacks, but it fails without them too. SiGe and interface energies are unchecked. So these values are this method's, and aren't known to be a real contact's.", "properties": {}}, "notes": ["with one cell, the barrier is that of the arrangement found, and another search could give a different one", "every interface is clean and at 0 K; the search lets the outer 3 to 4 Å of each crystal mix, which for a reactive metal can take up most or all of the contact, as that may be only 11 Å thick", "the search is short and can miss the lowest arrangement, and the barriers have no image lowering or band bending", "the k-mesh is shifted to leave out the zone's centre, so states at a band's very edge aren't sampled; a negative barrier means that the Fermi level lies in the band, and its size is rough", "VASP supplied the band edges' small steps from the k-mesh to the true extrema, and the spin–orbit shift"], "electron_barrier_eV": 0.35, "hole_barrier_eV": 0.77, "hse06_band_gap_eV": 1.12, "interface_energy_J_per_m2": 1.24, "interface_energy_with_no_reservoir_J_per_m2": 1.5, "values_are": "means over the cells", "cells_without_a_result": 0, "barrier_standard_error_eV": 0.14, "barrier_standard_error_is": "from the 0.14 eV by which such a contact's cells usually scatter", "chemical_potentials_against_the_elements_eV": {"Si": 0.0, "Ta": -0.74, "Al": -0.25}, "cells": [{"contact_face": "(001)", "contact_strains_percent": [0.3, 0.3], "area_angstrom2": 59.2, "formula": "Al44Si64Ta12", "electron_barrier_eV": 0.35, "hole_barrier_eV": 0.77, "interface_energy_J_per_m2": 1.24, "k_mesh": [4, 4, 1], "largest_force_eV_per_angstrom": 0.041, "relaxation_settled": true, "thickest_mixed_layer_angstrom": 0.0, "contact_atoms": 56, "contact_atoms_over_3.6_angstrom_from_the_semiconductors": 40, "structure_from_the_learned_potential": {"lattice_angstrom": [[7.693, 0.0, 0.0], [0.0, 7.693, 0.0], [-3.861, 1.906, 36.541]], "species": ["Al", "Al", "Al", "Al", "Ta", "Ta", "Ta", "Ta", "Al", "Al", "Al", "Al", "Al", "Al", "Al", "Al", "Si", "Si", "Si", "Si", "Si", "Si", "Si", "Si", "Si", "Si", "Si", "Si", "Si", "Si", "Si", "Si", "Si", "Si", "Si", "Si", "Si", "Si", "Si", "Si", "Si", "Si", "Si", "Si", "Si", "Si", "Si", "Si", "Si", "Si", "Si", "Si", "Si", "Si", "Si", "Si", "Si", "Si", "Si", "Si", "Si", "Si", "Si", "Si", "Si", "Si", "Si", "Si", "Si", "Si", "Si", "Si", "Si", "Si", "Si", "Si", "Si", "Si", "Si", "Si", "Al", "Al", "Al", "Al", "Al", "Al", "Al", "Al", "Ta", "Ta", "Ta", "Ta", "Al", "Al", "Al", "Al", "Al", "Al", "Al", "Al", "Al", "Al", "Al", "Al", "Ta", "Ta", "Ta", "Ta", "Al", "Al", "Al", "Al", "Al", "Al", "Al", "Al", "Al", "Al", "Al", "Al"], "cartesian_positions_angstrom": [[3.852, 1.928, -14.106], [7.699, 1.928, -14.106], [7.699, 5.775, -14.106], [3.852, 5.775, -14.106], [1.928, 7.698, -13.995], [1.928, 3.852, -13.995], [5.775, 3.852, -13.995], [5.775, 7.698, -13.995], [1.926, 5.775, -12.08], [1.927, 1.929, -12.08], [5.773, 5.775, -12.08], [5.773, 1.929, -12.08], [3.852, 3.852, -11.911], [7.698, 7.699, -11.912], [3.852, 7.699, -11.911], [7.699, 3.852, -11.912], [7.696, 5.774, -10.263], [7.696, 1.928, -10.263], [3.849, 5.774, -10.262], [3.849, 1.928, -10.262], [1.925, 5.773, -8.842], [1.926, 1.926, -8.842], [5.772, 5.773, -8.843], [5.773, 1.926, -8.843], [5.771, 7.696, -7.486], [5.77, 3.849, -7.486], [1.927, 7.696, -7.483], [1.928, 3.849, -7.484], [3.85, 3.847, -6.121], [3.85, 0.0, -6.122], [0.001, 3.847, -6.125], [0.001, 0.0, -6.124], [3.846, 5.77, -4.76], [3.846, 1.923, -4.76], [0.0, 5.77, -4.76], [0.0, 1.923, -4.76], [5.77, 1.923, -3.4], [5.77, 5.77, -3.4], [1.923, 1.923, -3.4], [1.923, 5.77, -3.4], [5.77, 3.846, -2.04], [5.77, 7.693, -2.04], [1.923, 3.846, -2.04], [1.923, 7.693, -2.04], [0.0, 0.0, -0.68], [0.0, 3.846, -0.68], [3.846, 0.0, -0.68], [3.846, 3.846, -0.68], [0.0, 1.923, 0.68], [0.0, 5.77, 0.68], [3.846, 1.923, 0.68], [3.846, 5.77, 0.68], [1.923, 5.77, 2.04], [1.923, 1.923, 2.04], [5.77, 5.77, 2.04], [5.77, 1.923, 2.04], [1.923, 7.693, 3.4], [1.923, 3.846, 3.4], [5.77, 7.693, 3.4], [5.77, 3.846, 3.4], [3.846, 3.846, 4.76], [3.846, 0.0, 4.76], [0.0, 3.846, 4.76], [0.0, 0.0, 4.76], [3.844, 5.769, 6.124], [3.845, 1.922, 6.125], [7.692, 5.769, 6.124], [7.691, 1.922, 6.125], [1.922, 5.764, 7.482], [5.768, 5.764, 7.482], [5.768, 1.918, 7.486], [1.921, 1.918, 7.486], [1.92, 3.842, 8.84], [5.766, 7.685, 8.84], [1.92, 7.685, 8.84], [5.766, 3.842, 8.84], [3.842, 7.685, 10.26], [7.689, 3.838, 10.26], [7.689, 7.685, 10.26], [3.842, 3.838, 10.26], [7.686, 5.76, 11.91], [3.839, 5.76, 11.91], [3.839, 1.913, 11.91], [7.686, 1.913, 11.91], [5.763, 7.682, 12.082], [5.763, 3.835, 12.082], [1.916, 7.682, 12.082], [1.916, 3.835, 12.082], [5.763, 5.76, 13.998], [1.917, 5.76, 13.998], [5.763, 1.914, 13.998], [1.917, 1.914, 13.998], [3.84, 7.683, 14.106], [7.687, 3.836, 14.106], [7.687, 7.683, 14.106], [3.84, 3.836, 14.106], [5.762, 7.681, 16.172], [5.762, 3.835, 16.172], [1.916, 7.681, 16.172], [1.916, 3.835, 16.172], [-0.006, 1.913, 16.167], [-0.006, 5.76, 16.167], [3.84, 1.913, 16.167], [3.84, 5.76, 16.167], [3.838, 3.837, 18.272], [3.838, 7.684, 18.272], [7.685, 3.837, 18.272], [7.685, 7.684, 18.272], [5.762, 1.912, 18.272], [5.762, 5.759, 18.272], [1.916, 1.912, 18.272], [1.916, 5.759, 18.272], [3.838, 1.91, 20.372], [3.838, 5.756, 20.372], [7.684, 1.91, 20.372], [7.684, 5.756, 20.372], [5.762, 3.835, 20.368], [5.762, 7.681, 20.368], [1.916, 3.835, 20.368], [1.916, 7.681, 20.368]]}, "structure_relaxed_in_r2scan": {"lattice_angstrom": [[7.693, 0.0, 0.0], [0.0, 7.693, 0.0], [-3.86, 1.905, 36.699]], "species": ["Al", "Al", "Al", "Al", "Ta", "Ta", "Ta", "Ta", "Al", "Al", "Al", "Al", "Al", "Al", "Al", "Al", "Si", "Si", "Si", "Si", "Si", "Si", "Si", "Si", "Si", "Si", "Si", "Si", "Si", "Si", "Si", "Si", "Si", "Si", "Si", "Si", "Si", "Si", "Si", "Si", "Si", "Si", "Si", "Si", "Si", "Si", "Si", "Si", "Si", "Si", "Si", "Si", "Si", "Si", "Si", "Si", "Si", "Si", "Si", "Si", "Si", "Si", "Si", "Si", "Si", "Si", "Si", "Si", "Si", "Si", "Si", "Si", "Si", "Si", "Si", "Si", "Si", "Si", "Si", "Si", "Al", "Al", "Al", "Al", "Al", "Al", "Al", "Al", "Ta", "Ta", "Ta", "Ta", "Al", "Al", "Al", "Al", "Al", "Al", "Al", "Al", "Al", "Al", "Al", "Al", "Ta", "Ta", "Ta", "Ta", "Al", "Al", "Al", "Al", "Al", "Al", "Al", "Al", "Al", "Al", "Al", "Al"], "cartesian_positions_angstrom": [[3.854, 1.928, -14.151], [7.7, 1.928, -14.151], [7.7, 5.774, -14.151], [3.854, 5.774, -14.151], [1.93, 7.697, -14.074], [1.93, 3.851, -14.074], [5.777, 3.851, -14.074], [5.777, 7.697, -14.074], [1.93, 5.773, -12.113], [1.93, 1.927, -12.113], [5.776, 5.773, -12.113], [5.776, 1.927, -12.113], [3.853, 3.85, -11.927], [7.7, 7.696, -11.927], [3.853, 7.696, -11.927], [7.7, 3.85, -11.927], [7.698, 5.772, -10.284], [7.698, 1.925, -10.284], [3.852, 5.772, -10.284], [3.852, 1.925, -10.284], [1.928, 5.77, -8.84], [1.928, 1.924, -8.84], [5.774, 5.77, -8.841], [5.774, 1.924, -8.841], [5.772, 7.694, -7.482], [5.772, 3.847, -7.482], [1.926, 7.694, -7.481], [1.926, 3.847, -7.481], [3.849, 3.846, -6.125], [3.849, 0.0, -6.125], [0.002, 3.846, -6.126], [0.002, 0.0, -6.126], [3.846, 5.77, -4.76], [3.846, 1.923, -4.76], [0.0, 5.77, -4.76], [0.0, 1.923, -4.76], [5.77, 1.923, -3.4], [5.77, 5.77, -3.4], [1.923, 1.923, -3.4], [1.923, 5.77, -3.4], [5.77, 3.846, -2.04], [5.77, 7.693, -2.04], [1.923, 3.846, -2.04], [1.923, 7.693, -2.04], [0.0, 0.0, -0.68], [0.0, 3.846, -0.68], [3.846, 0.0, -0.68], [3.846, 3.846, -0.68], [0.0, 1.923, 0.68], [0.0, 5.77, 0.68], [3.846, 1.923, 0.68], [3.846, 5.77, 0.68], [1.923, 5.77, 2.04], [1.923, 1.923, 2.04], [5.77, 5.77, 2.04], [5.77, 1.923, 2.04], [1.923, 7.693, 3.4], [1.923, 3.846, 3.4], [5.77, 7.693, 3.4], [5.77, 3.846, 3.4], [3.846, 3.846, 4.76], [3.846, 0.0, 4.76], [0.0, 3.846, 4.76], [0.0, 0.0, 4.76], [3.846, 5.769, 6.122], [3.846, 1.923, 6.122], [7.692, 5.769, 6.122], [7.692, 1.923, 6.122], [1.922, 5.767, 7.474], [5.769, 5.767, 7.474], [5.769, 1.92, 7.474], [1.922, 1.92, 7.474], [1.921, 3.843, 8.829], [5.768, 7.69, 8.828], [1.921, 7.69, 8.829], [5.768, 3.843, 8.828], [3.844, 7.686, 10.271], [7.69, 3.839, 10.271], [7.69, 7.686, 10.271], [3.844, 3.839, 10.271], [7.689, 5.76, 11.912], [3.842, 5.76, 11.912], [3.842, 1.914, 11.912], [7.689, 1.914, 11.912], [5.765, 7.683, 12.097], [5.765, 3.837, 12.097], [1.919, 7.683, 12.097], [1.919, 3.837, 12.097], [5.765, 5.759, 14.054], [1.918, 5.759, 14.054], [5.765, 1.912, 14.054], [1.918, 1.912, 14.054], [3.842, 7.682, 14.133], [7.688, 3.836, 14.133], [7.688, 7.682, 14.133], [3.842, 3.836, 14.133], [5.764, 7.681, 16.21], [5.764, 3.834, 16.21], [1.918, 7.681, 16.21], [1.918, 3.834, 16.21], [-0.005, 1.912, 16.221], [-0.005, 5.758, 16.221], [3.841, 1.912, 16.221], [3.841, 5.758, 16.221], [3.841, 3.834, 18.337], [3.841, 7.68, 18.338], [7.687, 3.834, 18.338], [7.687, 7.68, 18.337], [5.764, 1.911, 18.337], [5.764, 5.757, 18.337], [1.918, 1.911, 18.337], [1.918, 5.757, 18.337], [3.84, 1.91, 20.456], [3.84, 5.757, 20.456], [7.687, 1.91, 20.456], [7.687, 5.757, 20.456], [5.764, 3.834, 20.467], [5.764, 7.68, 20.467], [1.917, 3.834, 20.467], [1.917, 7.68, 20.467]]}}], "notes_on_the_results": {"notes": ["the search could add or remove atoms at the chemical potentials given, as if from a reservoir, and the interface energy includes what that gained; had the two crystals been their only source, with pure elements left over, the same cells would give 1.50 J/m², or less if those elements reacted in turn"]}, "run_times": ["structure search with the learned potential PET-MAD, 2 runs (120 to 155 atoms): 709 to 826 s each on 16 vCPUs (AMD EPYC).", "r²SCAN relaxation in our DFT code (120 atoms): 150 s on 16 vCPUs (Intel Xeon).", "r²SCAN single point in our DFT code (120 atoms): 352 s on 16 vCPUs (AMD EPYC)."]}